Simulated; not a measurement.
{"formula": "PbPd2Pa2S6", "space_group": "P-1", "property": "effective masses", "method": {"name": "r²SCAN without spin–orbit coupling or phonons, as the bare bands' conductivity masses, averaged over each edge's carriers at 300 K", "program": "The DFT code and BoltzTraP2 26.3.1", "known_error": "We have no test on f bands, whose masses depend strongly on the functional."}, "notes": ["A carrier's mass is the harmonic mean over directions.", "The distance to the next band is the least at one k-point, among the states within 0.1 eV of the edge.", "In reality an actinide's 5f bands are much changed by spin–orbit coupling and by correlation, which are left out, so the figures for any edge that is made of them are only a rough guide.", "Coordinates of k are in the reciprocal axes of the conventional cell.", "The remaining notes are on the crystal's structure and ground state.", "Few compounds of Pa have been made, so a missing competing phase is likelier than usual.", "With spin–orbit coupling a gap in r²SCAN is usually too narrow, so it needn't be nearer the real one than the gap without."], "caution": "The crystal's structure or ground state is in some doubt; see the notes after the results.", "structure": {"cell": {"a": 6.986, "b": 7.012, "c": 7.353, "alpha": 62.64, "beta": 61.34, "gamma": 61.82}, "sites": [["Pb", "1a", 0, 0, 0], ["Pd", "2i", 0.4425, 0.7947, 0.6406], ["Pa", "2i", 0.3314, 0.3345, 0.0011], ["S", "2i", 0.0906, 0.7027, 0.7614], ["S", "2i", 0.2771, 0.5639, 0.2384], ["S", "2i", 0.4605, 0.0715, 0.7596]], "relaxed_in": "r²SCAN", "starting_structure": "a calculated one from the Alexandria database"}, "values": {"electron_mass_mₑ": 2.5, "electron_masses_by_direction_mₑ": {"at 8° from [1−10]": 1.3, "at 10° from [110]": 2.9, "at 12° from the normal to the ab plane": 11}, "electron_density_of_states_mass_mₑ": 5.1, "effective_density_of_conduction_states_at_300_K_per_cm3": 2.9e+20, "conduction_bottom_at": "near k = (0.17, −0.13, 0.35)", "distance_to_the_next_conduction_band_eV": 0.08, "hole_mass_mₑ": 1.1, "hole_masses_by_direction_mₑ": {"at 23° from the normal to the ac plane": 0.47, "at 25° from [10−1]": 2.6, "at 8° from [011]": 12}, "hole_density_of_states_mass_mₑ": 2.9, "effective_density_of_valence_states_at_300_K_per_cm3": 1.3e+20, "valence_top_at": "zone-boundary point k = (0.5, 0.5, 0.5)", "distance_to_the_next_valence_band_eV": 0.11}, "ground_state": {"method": "r²SCAN", "program": "dft", "energy_above_hull_meV_per_atom": 33, "magnetic_order": "none"}, "notes_on_the_results": {"notes": ["The remaining notes are on the crystal's structure and ground state.", "Spin–orbit coupling narrows the gap in r²SCAN little, if at all. In our tests on such compounds of Pb, Bi or Po, that gap was typically 20 to 30% narrower than HSE06's, which may itself be too wide."]}, "run_times": {"this_property": ["r²SCAN single point with band energies, 6 runs (11 atoms, 108 k-points): from 18 s (bands at 1 k-point) to 30 s (bands at 320 k-points) on 16 vCPUs (Intel Xeon), summing to 2.4 min.", "BoltzTraP2, band interpolation and Boltzmann transport (11 atoms, 11 bands, 630 irreducible k-points): 11 s on 4 vCPUs (AMD EPYC).", "Together these used 39 vCPU-minutes."]}}